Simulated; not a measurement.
{"formula": "YOF", "space_group": "Pnma", "property": "surface energy and band edges", "of": {"face": "(1 0 0)", "termination": "F, with Y at 0.17 Å beneath it as cut"}, "method": {"name": "r²SCAN on a slab, with HSE06 for the band edges that are marked so", "program": "dft", "known_error": "In our tests on ten faces, ionisation energies were on average 0.4 eV off in HSE06 and 0.8 in r²SCAN, and up to 1.1 and 1.7 too low (MgO), and seven faces' affinities 0.3 and 0.4 eV off on average, and up to 0.9 and 1.2; the surface energy is untested."}, "notes": ["The band edges are the crystal's own, and leave out the face's states in the gap.", "The cut breaks 9.7 Y–F (2.43 Å) and 9.7 Y–O (2.29 Å) bonds per nm², for the two new faces together.", "The slab is bare and stoichiometric. A learned potential (PET-OMat) chose its cut and starting positions, from which r²SCAN relaxed it, with its middle held. A reconstruction may have been missed.", "The remaining notes are on the crystal's structure and ground state.", "The gap in r²SCAN is typically 20 to 30% too narrow, by our tests."], "caution": "Some of these results are doubtful; see the notes after them.", "values": {"surface_energy_J_per_m2": 1.14, "ionisation_energy_eV": 5.64, "electron_affinity_eV": -0.37, "ionisation_energy_hse06_eV": 6.37, "electron_affinity_hse06_eV": -0.83, "gap_at_face_eV": 4.57, "filled_surface_states_above_valence_top_eV": 0.28, "empty_surface_states_below_conduction_bottom_eV": 1.16, "tensile_surface_stress_averaged_over_directions_N_per_m": 1.0, "outer_atoms_move_out_from_slab_middle_A": {"F": 0.09}}, "structure": {"cell": {"a": 7.617, "b": 3.798, "c": 5.41}, "sites": [["Y", "4c", 0.128, 0.25, 0.2118], ["O", "4c", 0.3605, 0.25, 0.4831], ["F", "4c", 0.3939, 0.25, 0.9834]], "relaxed_in": "r²SCAN", "starting_structure": "a calculated one from the Open Quantum Materials Database", "slab": {"atoms": 36, "thickness_A": 22.9, "surface_cell": {"a": 3.8, "b": 5.41, "gamma": 90.0}}}, "ground_state": {"method": "r²SCAN", "program": "dft", "energy_above_hull_meV_per_atom": 13, "magnetic_order": "none"}, "notes_on_the_results": {"notes": ["The lowest of the face's empty states lies only 0.79 eV under the vacuum level, and so may reach well outside the face.", "The gap is wider than any in our tests, so the band edges may be off by more than in those.", "Another cut of this face gives 1.2 J/m².", "The remaining notes are on the crystal's structure and ground state.", "The crystal lies 13 meV per atom above another structure of this formula, a measured one (COD 2106385) in space group R-3m."]}, "run_times": {"this_property": ["The learned potential PET-OMat, first guess at the structure, which DFT may not use (12 atoms): 12 s on 4 vCPUs (AMD EPYC).", "The learned potential PET-OMat, screening and relaxations of candidate slabs, 3 runs (at most 128 atoms): from 37 s (1 face) to 5.7 min (13 faces) on 16 vCPUs (Intel Xeon), summing to 7.4 min.", "r²SCAN relaxation in a fixed cell, 8 runs (cell with vacuum): from 12 s (24 atoms, 15 k-points, 7 steps) to 40 s (72 atoms, 10 k-points, 4 steps) on 16 vCPUs (AMD EPYC), summing to 2.7 min.", "r²SCAN single point, 5 runs (cell with vacuum): from 13 s (36 atoms, 24 k-points) to 31 s (72 atoms, 12 k-points) on 16 vCPUs (AMD EPYC), summing to 1.7 min.", "r²SCAN single point, 10 runs: from 10 s (12 atoms, 96 k-points) to 61 s (36 atoms, 24 k-points, cell with vacuum) on 4 vCPUs (AMD EPYC), summing to 3.9 min.", "r²SCAN single point with band energies, 4 runs (cell with vacuum): from 27 s (36 atoms, 24 k-points, bands at 33 k-points) to 65 s (72 atoms, 12 k-points, bands at 21 k-points) on 16 vCPUs (AMD EPYC), summing to 3.1 min.", "r²SCAN single point with band energies, 2 runs (12 atoms, bands at 1 k-point): 7 s (32 k-points) and 8 s (64 k-points) on 4 vCPUs (AMD EPYC).", "HSE06 single point with band energies (12 atoms, 32 k-points, bands at 4 k-points): 12 s on 16 vCPUs (AMD EPYC).", "HSE06 single point, 4 runs (cell with vacuum): from 1.8 min (24 atoms, 12 k-points) to 11 min (36 atoms, 8 k-points) on 16 vCPUs (AMD EPYC), summing to 21 min.", "Together these used 10 vCPU-hours.", "These runs were for 4 cuts of its faces together."]}}